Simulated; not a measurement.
{"formula": "Na2Cr3NbSe8", "space_group": "P2/m", "property": "electric field gradients and quadrupole couplings", "method": {"name": "r²SCAN", "program": "dft", "known_error": "In our tests on 74 crystals, none a known magnet or with a U, 83 quadrupole couplings lay typically 10% from the measured ones, but small ones can be far off, and in four salts with nearly degenerate d orbitals Fe's Mössbauer splittings were mostly 1.6 to 3 times too large."}, "notes": ["The gradients are for atoms at rest. Vzz is the tensor's principal value of largest size. A coupling is the size of eQVzz/h, for the isotope's tabulated quadrupole moment Q (Stone, IAEA, INDC(NDS)-0833, 2021). A site's number counts its element's sites in the structure's order.", "The gradients are those of the magnetic state, whose order, uneven filling of the orbitals or slight distortion can give a site a gradient or an asymmetry that the structure's symmetry forbids. Where it makes a site's atoms differ, the largest is given. An NQR line leaves out the hyperfine field of that order, which would split it.", "The remaining notes are on the crystal's structure and ground state.", "r²SCAN can choose the wrong magnetic order, or give one to a crystal that really has none."], "caution": "Some of these results are doubtful; see the notes after them.", "structure": {"cell": {"a": 6.301, "b": 7.29, "c": 7.136, "beta": 91.07}, "sites": [["Na", "2i", 0, 0.2397, 0], ["Cr", "1g", 0.5, 0, 0.5], ["Cr", "2k", 0, 0.2527, 0.5], ["Nb", "1h", 0.5, 0.5, 0.5], ["Se", "2m", 0.1617, 0, 0.3057], ["Se", "2n", 0.1607, 0.5, 0.2891], ["Se", "4o", 0.3365, 0.2466, 0.7059]], "relaxed_in": "r²SCAN", "starting_structure": "a calculated one, made by putting other elements into a structure from the Materials Project or the Crystallography Open Database and relaxing it with the learned potential PET-OMat"}, "values": {"sites": {"Na": {"Vzz_1e21_V_per_m2": -0.57, "asymmetry": 0.12, "Vzz_axis": "at 40° to its shortest bond (to Se)", "isotope": "23Na", "quadrupole_coupling_size_MHz": 1.43, "highest_NQR_line_MHz": 0.716}, "Cr1": {"Vzz_1e21_V_per_m2": 2.06, "asymmetry": 0.3, "isotope": "53Cr", "quadrupole_coupling_size_MHz": 7.46, "highest_NQR_line_MHz": 3.78}, "Cr2": {"Vzz_1e21_V_per_m2": 0.97, "asymmetry": 0.66, "isotope": "53Cr", "quadrupole_coupling_size_MHz": 3.5, "highest_NQR_line_MHz": 1.87}, "Nb": {"Vzz_1e21_V_per_m2": -2.11, "asymmetry": 0.87, "isotope": "93Nb", "quadrupole_coupling_size_MHz": 16.4, "highest_NQR_line_MHz": 2.55}, "Se1": {"Vzz_1e21_V_per_m2": -4.95, "asymmetry": 0.28}, "Se2": {"Vzz_1e21_V_per_m2": -3.76, "asymmetry": 0.81}, "Se3": {"Vzz_1e21_V_per_m2": -7.66, "asymmetry": 0.65}}}, "ground_state": {"method": "r²SCAN", "program": "dft", "energy_above_hull_meV_per_atom": 11, "magnetic_order": "antiferromagnetic"}, "notes_on_the_results": {"notes": ["Where the asymmetry is near 1, Vzz's sign and axis say little.", "The remaining notes are on the crystal's structure and ground state.", "Without a U, the gap in r²SCAN of a compound with moments on an open d shell can be several times too narrow."]}, "run_times": {"this_property": ["r²SCAN single point with electric field gradients (28 atoms, 63 k-points, spin-polarised): 39 s on 16 vCPUs (AMD EPYC)."]}}